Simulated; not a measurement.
{"formula": "BaLaCuO2(BO3)", "space_group": "P4bm", "property": "surface energy and band edges", "of": {"face": "(2 0 1)", "terminations": ["half a plane of Cu, with O at 0.28 Å beneath it as cut", "half a plane of Cu, with BaO at 0.71 Å beneath it as cut"]}, "method": {"name": "r²SCAN on a slab", "program": "dft"}, "notes": ["The cut leaves half of one plane on each side, and a face that ends in a whole plane can have very different values.", "The slab's two sides differ, so its energy and stress are their means, and any pair of numbers is in the order of the terminations.", "The slab is bare and stoichiometric. A learned potential (PET-OMat) chose its cut.", "The remaining notes are on the crystal's structure and ground state.", "r²SCAN can choose the wrong magnetic order, or give one to a crystal that really has none."], "caution": "Some of these results are doubtful; see the notes after them.", "values": {"mean_surface_energy_J_per_m2": null, "ionisation_energy_eV": null, "electron_affinity_eV": null}, "structure": {"cell": {"a": 5.564, "c": 7.543}, "sites": [["Ba", "2a", 0, 0, 0], ["La", "2a", 0, 0, 0.4951], ["Cu", "2b", 0.5, 0, 0.2656], ["B", "2b", 0.5, 0, 0.7666], ["O", "2b", 0.5, 0, 0.9502], ["O", "4c", 0.1541, 0.6541, 0.6791], ["O", "4c", 0.2519, 0.7519, 0.284]], "relaxed_in": "r²SCAN", "starting_structure": "a measured one from the Crystallography Open Database", "slab": {"atoms": 108, "thickness_A": 15.7, "surface_cell": {"a": 5.56, "b": 16.08, "gamma": 90.0}}}, "ground_state": {"method": "r²SCAN", "program": "dft", "energy_above_hull_meV_per_atom": 0, "magnetic_order": "antiferromagnetic"}, "notes_on_the_results": {"notes": ["As cut, the slab has an electric field inside, from a polar cut or from charge that passes between its sides, and it wasn't relaxed. Another termination of this face needn't have one. Such a field tilts a slab's levels, and makes its energy depend on its thickness. So its figures are unreliable, and none is given as a value.", "The cut breaks 13.4 Ba–O (2.81 to 3.21 Å), 8.9 La–O (2.52 to 2.53 Å) and 5.6 Cu–O (1.96 to 2.38 Å) bonds per nm², for the two new faces together.", "The remaining notes are on the crystal's structure and ground state.", "Without a U, the gap in r²SCAN of a compound with moments on an open d shell can be several times too narrow."], "on_the_method": {"known_error": "None applies, since it gives no value."}}, "run_times": {"this_property": ["The learned potential PET-OMat, first guess at the structure, which DFT may not use (18 atoms): 11 s on 4 vCPUs (Intel Xeon).", "The learned potential PET-OMat, screening and relaxations of candidate slabs, 4 runs (at most 96 atoms): from 85 s (1 face) to 4.3 min (12 faces) on 16 vCPUs, summing to 9.8 min.", "r²SCAN single point, 24 runs (spin-polarised): from 25 s (18 atoms, 180 k-points) to 17 min (108 atoms, 40 k-points, cell with vacuum) on 16 vCPUs (AMD EPYC), summing to 1.8 h.", "r²SCAN single point, 2 runs (spin-polarised, cell with vacuum): 11 min (108 atoms, 40 k-points) and 13 min (90 atoms, 60 k-points) on 32 vCPUs (AMD EPYC).", "r²SCAN relaxation in a fixed cell, 9 runs (spin-polarised, cell with vacuum): from 86 s (36 atoms, 12 k-points, 7 steps) to 15 min (108 atoms, 21 k-points, 7 steps) on 16 vCPUs (AMD EPYC), summing to 49 min.", "HSE06 single point with band energies (18 atoms, 32 k-points, bands at 1 k-point, spin-polarised): 70 s on 16 vCPUs (AMD EPYC).", "r²SCAN single point with band energies, 2 runs (18 atoms, bands at 1 k-point, spin-polarised): 18 s (32 k-points) and 27 s (72 k-points) on 4 vCPUs (AMD EPYC).", "r²SCAN single point with band energies, 2 runs (spin-polarised, cell with vacuum): 3.3 min (54 atoms, 24 k-points, bands at 29 k-points) and 17 min (90 atoms, 60 k-points, bands at 22 k-points) on 16 vCPUs (AMD EPYC).", "HSE06 single point, unfinished (72 atoms, 8 k-points, spin-polarised, cell with vacuum): 5.0 h on 32 vCPUs (AMD EPYC).", "HSE06 single point, unfinished (54 atoms, 12 k-points, spin-polarised, cell with vacuum): 10 h on 16 vCPUs (AMD EPYC).", "HSE06 single point (36 atoms, 9 k-points, spin-polarised, cell with vacuum): 35 min on 16 vCPUs (AMD EPYC).", "Together these used 393 vCPU-hours.", "These runs were for 6 cuts of its faces together."]}}